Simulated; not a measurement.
{"formula": "Rh3Sn4", "space_group": "C2/m", "property": "relaxed structure and formation energy", "method": {"name": "r²SCAN", "program": "dft", "known_error": "On alloys and other crystals with few anions or none in our tests, it missed measured formation enthalpies by 0.05 eV per atom and volumes by 1.5% on average. Its competing phases and elements may have used any of our builds. Put on one zero, their energies agreed within 0.13 meV per atom in nine of ten, but about one magnetic run in fifty ended in another state."}, "notes": ["A learned potential took the relaxation's first steps, and DFT finished it. No distortion of lower symmetry was looked for, except any that an order of spins or orbitals brings, so the crystal may be unstable against one.", "The values with spin–orbit coupling rest on a further run, with no atom moved. All the others leave it out.", "The hull is built from a list of measured and predicted phases of these elements, in the same method. Most of those were relaxed by a learned potential and then loosely by DFT, which in a few left the potential's cell as it was.", "In our tests the cohesive energies of 22 transition metals missed by 0.4 eV per atom on average, and a compound carries its elements' errors in proportion.", "The states at the Fermi level are averaged over about 0.1 eV.", "A label such as Rh1 counts that element's sites, in the structure's order.", "The formation energy is relative to fcc Rh and grey Sn.", "r²SCAN puts grey tin, the reference for Sn, about 0.1 eV per atom too far below white tin, the metal (against the real difference in Mehl et al., arXiv:2010.07168). So a metal's formation energy can be about 0.1 eV too high for each Sn atom, as our fit to measured intermetallics also finds, with a wide scatter. That changes its energy above the hull only where elemental Sn is a competing phase."], "caution": "Some of these results are doubtful; see the notes after them.", "structure": {"cell": {"a": 12.868, "b": 4.081, "c": 5.39, "beta": 98.9}, "sites": [["Rh", "2a", 0, 0, 0], ["Rh", "4i", 0.201, 0, 0.3262], ["Sn", "4i", 0.1791, 0, 0.8144], ["Sn", "4i", 0.4346, 0, 0.6959]], "relaxed_in": "r²SCAN", "before_relaxation": {"source": "a calculated one from the Alexandria database", "space_group": "C2/m", "cell": {"a": 12.952, "b": 4.099, "c": 5.461, "beta": 99.25}, "sites": [["Rh", "2a", 0, 0, 0], ["Rh", "4i", 0.202, 0, 0.326], ["Sn", "4i", 0.1778, 0, 0.8136], ["Sn", "4i", 0.4348, 0, 0.6943]]}}, "values": {"formation_energy_eV_per_atom": -0.412, "energy_above_hull_meV_per_atom": 46, "cohesive_energy_eV_per_atom": 4.61, "band_gap_eV": 0.0, "states_at_fermi_level_per_eV_per_atom": 0.45, "unenhanced_sommerfeld_coefficient_mJ_per_K2_per_mol_of_atoms": 1.06, "density_g_per_cm3": 9.31, "volume_Å3_per_atom": 19.97, "magnetic_order": "none", "formation_energy_with_spin_orbit_eV_per_atom": -0.407, "band_gap_with_spin_orbit_eV": 0.0, "states_at_fermi_level_with_spin_orbit_per_eV_per_atom": 0.46, "dimensions_of_bonding": 3, "is_polar": false, "nearest_neighbours_Å": {"Rh–Sn": 2.65}, "neighbours": {"Rh1": "6 Sn (2 at 2.65 and 4 at 2.67 Å) and 2 Rh at 2.89 Å", "Rh2": "7 Sn (6 at 2.68 to 2.73 and 1 at 3.34 Å) and 3 Rh (1 at 2.89 and 2 at 2.92 Å)", "Sn1": "5 Rh (1 at 2.65, 1 at 2.69 and 3 at 2.73 Å) and 2 Sn at 3.22 Å", "Sn2": "5 Rh (2 at 2.67, 2 at 2.68 and 1 at 3.34 Å) and 1 Sn at 2.90 Å"}, "lowest_mixture_of_other_formulas": [{"formula": "Rh5Sn7", "space_group": "I4mm", "share_of_atoms": 0.857, "formation_energy_eV_per_atom": -0.453, "structure_is_by_analogy": true}, {"formula": "RhSn", "space_group": "Pnma", "share_of_atoms": 0.143, "formation_energy_eV_per_atom": -0.488, "structure_is_by_analogy": true}], "energy_above_that_mixture_meV_per_atom": 46}, "notes_on_the_results": {"notes": ["The RhSn in the mixture lies 27 meV per atom below a measured form, which is in space group P2_13 (COD 1538742).", "Learned potentials relaxed some other structures of this formula and put them higher, and DFT didn't calculate them, so one may still be lower. The nearest is in space group Pnma, and is estimated to lie about 45 meV per atom higher.", "The relaxed crystal is itself among the listed phases, one from Alexandria.", "No lower state came from starting with parallel spins."]}, "run_times": {"relaxation_and_ground_state": ["The learned potential PET-MAD, first guess at the structure, which DFT may not use (7 atoms): 16 s on 4 vCPUs (AMD EPYC).", "r²SCAN single point, 4 runs (7 atoms): from 9 s (240 k-points, light settings) to 17 s (240 k-points, spin-polarised, light settings) on 4 vCPUs (AMD EPYC), summing to 53 s.", "r²SCAN single point (7 atoms, 672 k-points): 8 s on 16 vCPUs (AMD EPYC).", "r²SCAN relaxation (7 atoms, 288 k-points, 6 steps): 11 s on 16 vCPUs (AMD EPYC).", "r²SCAN single point with band energies (7 atoms, 360 k-points, bands at 431 k-points): 13 s on 16 vCPUs (AMD EPYC).", "r²SCAN single point with density of states (7 atoms, 144 k-points, 1,152-point k-mesh for the density of states): 11 s on 16 vCPUs (AMD EPYC).", "r²SCAN+SOC single point with density of states (7 atoms, 144 k-points, 1,152-point k-mesh for the density of states): 36 s on 16 vCPUs (AMD EPYC).", "Together these used 26 vCPU-minutes."]}}